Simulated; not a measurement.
{"formula": "La5Sn3", "space_group": "I4/mcm", "property": "surface energy and work function", "of": {"face": "(1 0 0)", "termination": "La, with Sn at 0.71 Å beneath it as cut"}, "method": {"name": "r²SCAN on a slab", "program": "dft", "known_error": "In our r²SCAN tests on four faces of Fe and Ni, work functions were 0.25 to 1.0 eV too low, and Fe's mean surface energy matched measurement; other magnets' are untested."}, "notes": ["The slab was started in the crystal's magnetic order, and no other was tried at the face.", "The surface stress is rough: in our test on one face of a metal, it went from 0.8 to 1.9 N/m with the mesh and the thickness.", "The moments are sizes, for each element's outermost atoms, however deep those lie. Each is within a sphere whose radius is about 0.4 of its atom's shortest bond, so a change in that bond at the face changes the value by that alone.", "The cut breaks 19.2 La–Sn (3.37 to 3.74 Å) and 14.4 La–La (3.66 to 4.14 Å) bonds per nm², for the two new faces together.", "The slab is bare and stoichiometric. A learned potential (PET-OMat) chose its cut and starting positions, from which r²SCAN relaxed it. A reconstruction may have been missed, and no other thickness was tried.", "The values leave out spin–orbit coupling.", "The remaining notes are on the crystal's structure and ground state.", "r²SCAN can give a metal moments that are too large, or that the real one lacks, and can choose the wrong order."], "values": {"surface_energy_J_per_m2": 0.87, "work_function_eV": 3.27, "tensile_surface_stress_averaged_over_directions_N_per_m": 0.6, "outer_atoms_move_out_from_slab_middle_A": {"La": -0.28}, "moment_within_spheres_of_topmost_atoms_μB": {"La": 0.34}, "their_moment_within_spheres_in_the_crystal_μB": {"La": 0.3}}, "structure": {"cell": {"a": 12.849, "c": 6.47}, "sites": [["La", "4b", 0, 0.5, 0.25], ["La", "16k", 0.0833, 0.2152, 0], ["Sn", "4a", 0, 0, 0.25], ["Sn", "8h", 0.1602, 0.6602, 0]], "relaxed_in": "r²SCAN", "starting_structure": "a calculated one from the Materials Project", "slab": {"atoms": 32, "thickness_A": 12.8, "surface_cell": {"a": 6.47, "b": 12.85, "gamma": 90.0}}}, "ground_state": {"method": "r²SCAN", "program": "dft", "energy_above_hull_meV_per_atom": 0, "magnetic_order": "ferromagnetic"}, "run_times": {"this_property": ["The learned potential PET-OMat, first guess at the structure, which DFT may not use (16 atoms): 9 s on 4 vCPUs (AMD EPYC).", "The learned potential PET-OMat, screening and relaxations of candidate slabs, 3 runs (at most 96 atoms): from 42 s (1 face) to 4.5 min (12 faces) on 16 vCPUs, summing to 6.4 min.", "r²SCAN relaxation in a fixed cell, 5 runs (spin-polarised, cell with vacuum): from 3.0 min (32 atoms, 18 k-points, 6 steps) to 18 min (64 atoms, 12 k-points, 7 steps) on 16 vCPUs (AMD EPYC), summing to 37 min.", "r²SCAN single point, 9 runs (spin-polarised): from 3.0 min (32 atoms, 45 k-points, cell with vacuum) to 11 min (64 atoms, 27 k-points, cell with vacuum) on 16 vCPUs (AMD EPYC), summing to 51 min.", "Together these used 25 vCPU-hours.", "These runs were for 5 cuts of its faces together."]}}